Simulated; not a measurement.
{"formula": "Fe2B2O5", "space_group": "P-1", "property": "a magnetic insulator's quasiparticle gap, and each spin's band edges", "method": {"name": "spin-polarised G₀W₀, starting from the crystal as relaxed in r²SCAN+U (U = 2.5 eV on Fe)", "program": "VASP 6.6.1; our DFT code", "settings": {"start": "r²SCAN+U"}, "as_run": ["The shifts are those of like states in self-consistent r²SCAN+U, at the edges' k-points and others near them in energy. That run has a U of 4 eV, starts from the collinear filling of the d orbitals, and tries no other."], "by_quantity": ["band gap, least direct gap: G₀W₀ from r²SCAN+U", "band gap: G₀W₀ from r²SCAN+U with spin–orbit coupling"], "spin_orbit_shift_from": {"band gap": "r²SCAN+U"}, "in_general": "One step of many-body perturbation theory corrects each spin's band edges, in the ground state's magnetic order. Multiplets and phonons are left out, as is spin–orbit coupling unless named. Against 15 magnets' measured, mostly optical gaps, G₀W₀ from r²SCAN missed by 0.35 eV on average. From HSE06 it was near for Mn²⁺, and otherwise 0.8–1.8 eV too wide. In one more, nearly gapless in r²SCAN, both were far too narrow. VASP calculates every self-energy. Our own scripts extrapolate its results in mesh and basis, carry the basis's effect from state to state by a fit, interpolate between k-points, and add spin–orbit shifts from r²SCAN+U, or else PBEsol+U.", "caveats": ["In tests on several magnets, a second GW code with other pseudopotentials gave gaps up to 0.6 eV wider or narrower, which the stated numerical error doesn't cover.", "Iron's U was chosen here to suit measured enthalpies, one measured voltage and the measured band gap of Fe₂O₃."]}, "notes": ["G₀W₀ from r²SCAN+U, by VASP, on its structure and magnetic order from r²SCAN+U, with the screening's full dependence on frequency and without spin–orbit coupling or phonons. The start has a U of 2.5 eV on Fe, on which the result depends. G₀W₀'s self-energy takes that term's place."], "caution": "Some of these results are doubtful; see the notes after them.", "values": {"band_gap_by_G₀W₀_from_r²SCAN+U_in_eV": 3.98, "least_direct_gap_within_one_spin_by_G₀W₀_from_r²SCAN+U_in_eV": 4.4, "splitting_of_the_conduction_edge_between_the_spins_by_G₀W₀_from_r²SCAN+U_in_eV": 0, "splitting_of_the_valence_edge_between_the_spins_by_G₀W₀_from_r²SCAN+U_in_eV": 0, "edges_in_opposite_spins_by_G₀W₀_from_r²SCAN+U": false, "band_gap_of_the_r²SCAN+U_run_from_which_G₀W₀_starts_in_eV": 2.42, "margin_from_the_conduction_edge_up_to_the_lowest_empty_d_level_by_G₀W₀_from_r²SCAN+U_in_eV": 0.59, "band_gap_by_G₀W₀_from_r²SCAN+U_with_spin–orbit_coupling_in_eV": 3.99, "splitting_of_the_conduction_edge_between_the_spins_by_G₀W₀_from_r²SCAN+U_with_spin–orbit_coupling_in_eV": 0, "margin_from_the_conduction_edge_up_to_the_lowest_empty_d_level_by_G₀W₀_from_r²SCAN+U_with_spin–orbit_coupling_in_eV": 0.59}, "structure": {"cell": {"a": 3.265, "b": 6.134, "c": 9.395, "alpha": 104.11, "beta": 90.67, "gamma": 91.83}, "sites": [["Fe", "2i", 0.2373, 0.3636, 0.101], ["Fe", "2i", 0.2652, 0.7908, 0.6373], ["B", "2i", 0.3038, 0.3204, 0.6454], ["B", "2i", 0.3349, 0.8748, 0.1692], ["O", "2i", 0.2139, 0.0866, 0.1792], ["O", "2i", 0.2355, 0.2728, 0.4994], ["O", "2i", 0.2556, 0.5255, 0.7387], ["O", "2i", 0.262, 0.6904, 0.0571], ["O", "2i", 0.4408, 0.1419, 0.7032]], "relaxed_in": "r²SCAN+U (U = 2.5 eV on Fe)", "starting_structure": "a calculated one from the Materials Project"}, "notes_on_the_results": {"notes": ["Band gap by G₀W₀: 3.98 eV, indirect. The least direct gap is 4.40 eV. That is in the zone of the magnetic cell, which is twice as large as the crystal's primitive cell and folds its bands.", "By their charge within the atoms' spheres, the states at the top are 86% Fe d, and those at the bottom 26% Fe d and 13% O s. At the bottom, most of the charge lies between the spheres. At the k-points that were calculated, the lowest empty level with 35% or more of its charge in d orbitals lies 0.59 eV above the bottom. It has 63% in them, with most on Fe. In r²SCAN+U that margin is 0.16 eV. In these runs r²SCAN+U's own gap is 2.42 eV. The electrons' permittivity ε∞, in the RPA on r²SCAN+U's orbitals, is 3.1 on the finest mesh. The quasiparticles' weights Z are 0.74 at the top and 0.82 at the bottom.", "Convergence: meshes of 3 and 16 k-points, with the screening and the empty bands cut off at 100 eV, put the two edge states 3.79 eV apart. Extrapolating the mesh changes that by 0.00 eV, and extrapolating the basis by +0.19 eV. These steps are numerical, and only their sum is G₀W₀'s gap. The basis's effect was found on a coarse mesh, in the chemical cell with parallel spins, with cutoffs of up to 320 eV, and carried to these states by a fit on their orbitals. The gap's numerical error is about ±0.18 eV, mostly from the basis.", "With spin–orbit coupling and the spins along c, the gap is 3.99 eV and the lowest empty d level lies 0.59 eV above the bottom. The shifts are those of like states in self-consistent r²SCAN+U, at the edges' k-points and others near them in energy. That run has a U of 4 eV, starts from the collinear filling of the d orbitals, and tries no other."], "on_the_method": {"caveats": ["Its least direct gap is in the zone of its magnetic cell, which is larger than the crystal's primitive cell and folds its bands, so an indirect gap can appear direct.", "The gap's numerical error is about ±0.18 eV, mostly from the basis."], "uncertainty_of_the_calculation": {"band gap": "0.18 eV"}}}, "run_times": {"this_calculation": ["Our DFT code, r²SCAN+U single point with band energies (36 atoms, 120 k-points, bands at 5 k-points, spin-polarised): 45 s on 16 vCPUs (Intel Xeon)."]}}